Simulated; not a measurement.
{"formula": "HfPd2Pt5", "space_group": "Fmmm", "property": "plasma frequency and Fermi velocity", "method": {"name": "r²SCAN", "program": "The DFT code and BoltzTraP2 26.3.1", "known_error": "In our tests on 28 metals, its plasma frequencies missed the measured ones by 13% in the median and were mostly too high, most of all in the magnets Fe and FeSn, at 1.7 and 2.6 times the measured."}, "notes": ["BoltzTraP2 interpolated the bands from 1915 irreducible k-points. The sums over the Fermi surface are at 300 K, without spin–orbit coupling. The plasma frequency is Drude's, unscreened. All electrons are taken to have one mean free path λ, which isn't calculated. Correlations that make electrons heavier are left out."], "values": {"plasma_frequency_eV": 4.11, "rms_fermi_velocity_1e5_m_per_s": 3.39, "resistivity_times_mean_free_path_1e-16_ohm_m2": 11.1, "lowest_plasma_frequency_eV": 3.69, "highest_plasma_frequency_eV": 4.55, "resistivity_times_mean_free_path_along_best_axis_1e-16_ohm_m2": 9.44, "resistivity_times_mean_free_path_along_worst_axis_1e-16_ohm_m2": 13.9}, "structure": {"cell": {"a": 5.598, "b": 7.907, "c": 11.294}, "sites": [["Hf", "4a", 0, 0, 0], ["Pd", "8i", 0, 0, 0.2514], ["Pt", "4b", 0, 0, 0.5], ["Pt", "16j", 0.25, 0.25, 0.1252]], "relaxed_in": "r²SCAN", "starting_structure": "a calculated one from the Alexandria database"}, "ground_state": {"method": "r²SCAN", "program": "dft", "energy_above_hull_meV_per_atom": 29, "magnetic_order": "none"}, "notes_on_the_results": {"notes": ["The plasma frequency is 4.55 eV along a, 4.04 along c and 3.69 along b, with a root mean square of 4.11. On their own k-mesh, these sums have 0.88 states per eV and atom at the Fermi level.", "The resistivity times λ is 9.44 × 10⁻¹⁶ Ω m² along a, 10.9 along c and 13.9 along b, with a harmonic mean of 11.1."]}, "run_times": {"this_property": ["r²SCAN single point with band energies (8 atoms, 384 k-points, bands at 106 k-points): 21 s on 4 vCPUs (AMD EPYC).", "r²SCAN single point with band energies, 7 runs (8 atoms, 384 k-points): from 11 s (bands at 280 k-points) to 28 s (bands at 698 k-points) on 16 vCPUs (AMD EPYC), summing to 2.3 min.", "BoltzTraP2, band interpolation and Boltzmann transport, 4 runs (8 atoms): from 4 s (10 bands, 106 irreducible k-points) to 23 s (10 bands, 1,915 irreducible k-points) on 4 vCPUs (AMD EPYC), summing to 42 s.", "Together these used 41 vCPU-minutes."]}}